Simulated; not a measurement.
{"material": "La₀.₅Y₀.₅ScO₃/BiLuO₃ on SrZr₀.₇₅Ti₀.₂₅O₃(001)", "family": "junctions of perovskite oxides", "design": {"substrate": "SrZr0.75Ti0.25O3", "face": "001", "first": "La0.5Y0.5ScO3", "second": "BiLuO3"}, "junction": "La₀.₅Y₀.₅ScO₃/BiLuO₃ on SrZr₀.₇₅Ti₀.₂₅O₃(001)", "structure": "perovskite", "substrate": "SrZr₀.₇₅Ti₀.₂₅O₃", "face": "(001)", "method": {"program": "dft", "version": "0.2.0 for most permittivities and relaxations of superlattices", "settings": "PAW at 520 eV. Each layer is relaxed in r²SCAN as a strained bulk crystal. Its band edges are those of a dielectric-dependent hybrid, which is PBE0 with its share of exact exchange set once to the inverse of the layer's electronic permittivity in r²SCAN. r²SCAN adds the shifts from a finer k-mesh and from spin–orbit coupling. The potentials at the atoms of an r²SCAN superlattice line up the two layers, whose middles are held while the interfaces relax, and the barriers are the mean of its two interfaces'."}, "check_against_measurements": {"summary": "The barrier for holes was compared with five measured junctions (Schafranek et al., 2011; Treske et al., 2015; Baniecki et al., 2017; Kim et al., 2019; Hoffmann et al., 2026), which are too few for a verdict. Two of the five are photoemission values that their authors think 0.3 and 0.4 eV too small, and two more junctions were left out since laboratories disagree. Its mean error was 0.58 eV in a value, more than the measured values' mean size of 0.34 eV, and 0.43 eV in a change between two junctions, which beats predicting no change (0.73 eV) only through one of the five. Two barriers calculated as 1.1 eV were measured as 0.16 and 0.30 eV, and one calculated as −0.54 eV as 0.15 eV. HSE06, which hadn't been chosen beforehand, did better on the same five, with 0.37 eV in a value and 0.16 eV in a change. The barrier for electrons did worse than predicting no change, with a mean error of 1.2 eV on six junctions, whose values were derived from valence offsets and gaps, or from tunnelling fits that their authors call underestimates (Kim et al., 2017 and 2019; Cho et al., 2021). Alloys and the gaps are unchecked.", "properties": {"barrier for holes": {"bar": "missed, with too few cases, an error in a change of 0.43 eV, against a bar of 0.35 and 0.73 for predicting no change, and an error in a value of 0.58 eV, against a bar of 0.17", "least_change_taken_as_resolved": "0.75 eV"}}, "failed": {"barrier for electrons": "an error in a change of 0.83 eV, against a bar of 0.13 and 0.27 for predicting no change"}}, "warnings": "An alloy is one small ordered cell, the interfaces are undoped, and the atoms don't vibrate. Whether a layer could be grown, or would relax its strain, separate or take another structure, is untested. Each bulk layer keeps a centre of inversion, so a ferroelectric is calculated unpolarised. The superlattice's free planes can polarise. In five junctions with a titanate, barring their moves in the plane changed the r²SCAN line-up by up to 0.05 eV. Relaxed in the DFT code's r²SCAN, eleven alloys' lattice constants lay from 0.1% below to 0.8% above the interpolated ones, so an alloy's strains can be out by that much. Two B cations in equal amounts are in rock-salt order, whose gap may be far from a random alloy's. The layers share an AO plane at one interface and a BO₂ plane at the other, and the barriers are the mean of the two. Those planes leave no charge even where the cations' valences differ, so any electron gas is left out.", "definitions": "The barrier for electrons is the second layer's conduction edge less the first's, and that for holes is the first's valence edge less the second's. Of the four methods, the last is the result, and the only one that the check against measurements speaks of. The substrate only sets the lattice in the plane. Strain is positive under tension, against a lattice that in an alloy is interpolated linearly between calculated ones.", "barriers_from_the_first_layer_into_the_second_eV": {"r²SCAN": {"electrons": -0.553, "holes": -0.68}, "HSE06": {"electrons": -0.98, "holes": -0.9}, "dielectric-dependent hybrid": {"electrons": -1.053, "holes": -1.049}, "that hybrid with spin–orbit coupling": {"electrons": -1.572, "holes": -1.042}}, "calculated_alignment": "straddling (type I)", "layers": [{"material": "La₀.₅Y₀.₅ScO₃", "is_an_ordered_model_of_an_alloy": true, "strains_along_the_cell_vectors_in_the_plane_percent": [1.54, 1.54], "principal_strains_in_the_plane_percent": [1.54, 1.54], "strain_along_the_growth_percent": -1.0, "mean_bonds_A": {"Sc–O": 2.118}, "mean_B_O_B_angles_degrees": {"in the plane": 145.4, "across the plane": 140.6}, "electronic_permittivity_r2scan": 4.5, "share_of_exact_exchange": 0.222, "orbitals_of_the_edges_r2scan": {"valence": {"O 2p": 0.982, "La 5d": 0.007}, "conduction": {"O 2p": 0.037, "Sc 3d": 0.69, "La 5d": 0.092, "La 4f": 0.153, "Y 4d": 0.027}}, "gap_eV": {"r²SCAN": 4.425, "HSE06": 5.706, "dielectric-dependent hybrid": 6.172, "that hybrid with spin–orbit coupling": 6.169}, "structure_before_relaxing_A": {"symbols": ["O", "O", "O", "O", "O", "O", "O", "O", "O", "O", "O", "O", "Sc", "Sc", "Sc", "Sc", "La", "Y", "La", "Y"], "cell": [[5.74, 0.0, 0.0], [0.0, 5.74, 0.0], [0.0, 0.0, 7.922071]], "positions": [[1.2915, 1.5785, -0.198041], [4.1615, 1.2915, 0.198041], [1.5785, 4.4485, -0.198041], [4.4485, 4.1615, 0.198041], [0.287016, 0.0, 1.980518], [2.582984, 2.87, 1.980518], [1.2915, 1.5785, 4.159076], [4.1615, 1.2915, 3.762995], [1.5785, 4.4485, 4.159076], [4.4485, 4.1615, 3.762995], [-0.287016, 0.0, 5.941553], [3.157016, 2.87, 5.941553], [0.0, 0.0, 0.0], [2.87, 2.87, 0.0], [0.0, 0.0, 3.961035], [2.87, 2.87, 3.961035], [2.87, 0.0, 1.980518], [0.0, 2.87, 1.980518], [2.87, 0.0, 5.941553], [0.0, 2.87, 5.941553]]}, "structure_after_relaxing_A": {"symbols": ["O", "O", "O", "O", "O", "O", "O", "O", "O", "O", "O", "O", "Sc", "Sc", "Sc", "Sc", "La", "Y", "La", "Y"], "cell": [[5.74, 0.0, 0.0], [0.0, 5.74, 0.0], [0.0, 0.0, 7.915429]], "positions": [[1.114639, 1.767494, 7.414009], [4.020816, 1.146298, 0.41812], [1.719184, 4.593702, 7.497308], [4.625361, 3.972506, 0.501419], [0.577406, 0.342706, 1.978857], [2.146302, 3.049149, 1.978857], [1.114639, 1.767494, 4.459134], [4.020816, 1.146298, 3.539594], [1.719184, 4.593702, 4.375835], [4.625361, 3.972506, 3.456295], [5.162594, -0.342706, 5.936571], [3.593698, 2.690851, 5.936571], [-0.0, -0.0, -0.0], [2.87, 2.87, -0.0], [-0.0, -0.0, 3.957714], [2.87, 2.87, 3.957714], [2.911496, -0.271563, 1.978857], [-0.068543, 2.57768, 1.978857], [2.828504, 0.271563, 5.936571], [0.068543, 3.16232, 5.936571]]}}, {"material": "BiLuO₃", "is_an_ordered_model_of_an_alloy": false, "strains_along_the_cell_vectors_in_the_plane_percent": [-2.45, -2.45], "principal_strains_in_the_plane_percent": [-2.45, -2.45], "strain_along_the_growth_percent": 2.07, "mean_bonds_A": {"Lu–O": 2.211}, "mean_B_O_B_angles_degrees": {"in the plane": 136.6, "across the plane": 139.1}, "electronic_permittivity_r2scan": 5.47, "share_of_exact_exchange": 0.183, "orbitals_of_the_edges_r2scan": {"valence": {"O 2p": 0.758, "Lu 4f": 0.037, "Bi 6s": 0.189, "Bi 6p": 0.012}, "conduction": {"O 2s": 0.152, "O 2p": 0.151, "Lu 5s": 0.007, "Lu 6s": 0.021, "Lu 5d": 0.145, "Bi 6p": 0.523}}, "gap_eV": {"r²SCAN": 3.192, "HSE06": 3.826, "dielectric-dependent hybrid": 4.07, "that hybrid with spin–orbit coupling": 3.555}, "structure_before_relaxing_A": {"symbols": ["O", "O", "O", "O", "O", "O", "O", "O", "O", "O", "O", "O", "Lu", "Lu", "Lu", "Lu", "Bi", "Bi", "Bi", "Bi"], "cell": [[5.74, 0.0, 0.0], [0.0, 5.74, 0.0], [0.0, 0.0, 8.445629]], "positions": [[1.2915, 1.5785, -0.211147], [4.1615, 1.2915, 0.211147], [1.5785, 4.4485, -0.211147], [4.4485, 4.1615, 0.211147], [0.286992, 0.0, 2.111407], [2.583008, 2.87, 2.111407], [1.2915, 1.5785, 4.433961], [4.1615, 1.2915, 4.011668], [1.5785, 4.4485, 4.433961], [4.4485, 4.1615, 4.011668], [-0.286992, 0.0, 6.334222], [3.156992, 2.87, 6.334222], [0.0, 0.0, 0.0], [2.87, 2.87, 0.0], [0.0, 0.0, 4.222814], [2.87, 2.87, 4.222814], [2.87, 0.0, 2.111407], [0.0, 2.87, 2.111407], [2.87, 0.0, 6.334222], [0.0, 2.87, 6.334222]]}, "structure_after_relaxing_A": {"symbols": ["O", "O", "O", "O", "O", "O", "O", "O", "O", "O", "O", "O", "Lu", "Lu", "Lu", "Lu", "Bi", "Bi", "Bi", "Bi"], "cell": [[5.74, 0.0, 0.0], [0.0, 5.74, 0.0], [0.0, 0.0, 8.493191]], "positions": [[1.011364, 1.832591, 7.933159], [3.881364, 1.037409, 0.560032], [1.858636, 4.702591, 7.933159], [4.728636, 3.907409, 0.560032], [0.763428, 0.211799, 2.123298], [2.106572, 3.081799, 2.123298], [1.011364, 1.832591, 4.806628], [3.881364, 1.037409, 3.686564], [1.858636, 4.702591, 4.806628], [4.728636, 3.907409, 3.686564], [4.976572, -0.211799, 6.369894], [3.633428, 2.658201, 6.369894], [0.0, 0.0, -0.0], [2.87, 2.87, -0.0], [-0.0, -0.0, 4.246596], [2.87, 2.87, 4.246596], [2.935895, -0.207216, 2.123298], [-0.065895, 2.662784, 2.123298], [2.804105, 0.207216, 6.369894], [0.065895, 3.077216, 6.369894]]}}], "superlattice": {"thicknesses_A": {"BiLuO₃": 23.4, "La₀.₅Y₀.₅ScO₃": 25.7}, "atoms_held": [1, 3, 6, 8, 11, 14, 17, 20, 23, 26, 29, 31, 34, 36, 39, 42, 45, 48, 51, 53, 56, 59, 63, 66, 70, 73, 76, 79, 82, 85, 89, 92, 95, 98, 102, 105, 108, 111, 115, 118], "structure_before_relaxing_A": {"symbols": ["O", "O", "O", "O", "O", "O", "O", "O", "O", "O", "O", "O", "O", "O", "O", "O", "O", "O", "O", "O", "O", "O", "O", "O", "O", "O", "O", "O", "O", "O", "O", "O", "O", "Lu", "Lu", "Lu", "Lu", "Lu", "Lu", "Lu", "Lu", "Lu", "Lu", "Lu", "Bi", "Bi", "Bi", "Bi", "Bi", "Bi", "Bi", "Bi", "Bi", "Bi", "Bi", "O", "O", "O", "O", "O", "O", "O", "O", "O", "O", "O", "O", "O", "O", "O", "O", "O", "O", "O", "O", "O", "O", "O", "O", "O", "O", "O", "O", "O", "O", "O", "O", "O", "O", "O", "O", "O", "O", "O", "Sc", "Sc", "Sc", "Sc", "Sc", "Sc", "Sc", "Sc", "Sc", "Sc", "Sc", "Sc", "Sc", "La", "La", "La", "Y", "Y", "Y", "La", "La", "La", "La", "Y", "Y", "Y"], "cell": [[5.74, 0.0, 0.0], [0.0, 5.74, 0.0], [0.0, 0.0, 49.081419]], "positions": [[1.011364, 1.832591, 48.521387], [1.011364, 1.832591, 7.933159], [1.011364, 1.832591, 16.42635], [3.881364, 1.037409, 9.053223], [3.881364, 1.037409, 17.546414], [1.858636, 4.702591, 48.521387], [1.858636, 4.702591, 7.933159], [1.858636, 4.702591, 16.42635], [4.728636, 3.907409, 9.053223], [4.728636, 3.907409, 17.546414], [0.763428, 0.211799, 2.123298], [0.763428, 0.211799, 10.616489], [0.763428, 0.211799, 19.10968], [2.106572, 3.081799, 2.123298], [2.106572, 3.081799, 10.616489], [2.106572, 3.081799, 19.10968], [1.011364, 1.832591, 4.806628], [1.011364, 1.832591, 13.299819], [1.011364, 1.832591, 21.79301], [3.881364, 1.037409, 3.686564], [3.881364, 1.037409, 12.179755], [3.881364, 1.037409, 20.672946], [1.858636, 4.702591, 4.806628], [1.858636, 4.702591, 13.299819], [1.858636, 4.702591, 21.79301], [4.728636, 3.907409, 3.686564], [4.728636, 3.907409, 12.179755], [4.728636, 3.907409, 20.672946], [4.976572, 5.528201, 6.369894], [4.976572, 5.528201, 14.863085], [3.633428, 2.658201, 6.369894], [3.633428, 2.658201, 14.863085], [3.633428, 2.658201, 23.356276], [0.0, 0.0, -0.0], [0.0, 0.0, 8.493191], [0.0, 0.0, 16.986382], [2.87, 2.87, 8.493191], [2.87, 2.87, 16.986382], [0.0, 0.0, 4.246596], [0.0, 0.0, 12.739787], [0.0, 0.0, 21.232978], [2.87, 2.87, 4.246596], [2.87, 2.87, 12.739787], [2.87, 2.87, 21.232978], [2.935895, 5.532784, 2.123298], [2.935895, 5.532784, 10.616489], [2.935895, 5.532784, 19.10968], [5.674105, 2.662784, 2.123298], [5.674105, 2.662784, 10.616489], [5.674105, 2.662784, 19.10968], [2.804105, 0.207216, 6.369894], [2.804105, 0.207216, 14.863085], [0.065895, 3.077216, 6.369894], [0.065895, 3.077216, 14.863085], [0.065895, 3.077216, 23.356276], [1.114639, 1.767494, 24.833713], [1.114639, 1.767494, 32.749142], [1.114639, 1.767494, 40.664571], [4.020816, 1.146298, 25.753253], [4.020816, 1.146298, 33.668682], [4.020816, 1.146298, 41.584111], [4.020816, 1.146298, 0.41812], [1.719184, 4.593702, 24.917012], [1.719184, 4.593702, 32.832441], [1.719184, 4.593702, 40.74787], [4.625361, 3.972506, 25.836552], [4.625361, 3.972506, 33.751981], [4.625361, 3.972506, 41.66741], [4.625361, 3.972506, 0.501419], [0.577406, 0.342706, 27.31399], [0.577406, 0.342706, 35.229419], [0.577406, 0.342706, 43.144848], [2.146302, 3.049149, 27.31399], [2.146302, 3.049149, 35.229419], [2.146302, 3.049149, 43.144848], [1.114639, 1.767494, 29.794267], [1.114639, 1.767494, 37.709696], [1.114639, 1.767494, 45.625125], [4.020816, 1.146298, 28.874727], [4.020816, 1.146298, 36.790156], [4.020816, 1.146298, 44.705585], [1.719184, 4.593702, 29.710968], [1.719184, 4.593702, 37.626397], [1.719184, 4.593702, 45.541826], [4.625361, 3.972506, 28.791428], [4.625361, 3.972506, 36.706857], [4.625361, 3.972506, 44.622286], [5.162594, 5.397294, 23.356275], [5.162594, 5.397294, 31.271704], [5.162594, 5.397294, 39.187133], [5.162594, 5.397294, 47.102562], [3.593698, 2.690851, 31.271704], [3.593698, 2.690851, 39.187133], [3.593698, 2.690851, 47.102562], [0.0, 0.0, 25.335133], [0.0, 0.0, 33.250562], [0.0, 0.0, 41.165991], [2.87, 2.87, 25.335133], [2.87, 2.87, 33.250562], [2.87, 2.87, 41.165991], [2.87, 2.87, 0.0], [0.0, 0.0, 29.292847], [0.0, 0.0, 37.208276], [0.0, 0.0, 45.123705], [2.87, 2.87, 29.292847], [2.87, 2.87, 37.208276], [2.87, 2.87, 45.123705], [2.911496, 5.468437, 27.31399], [2.911496, 5.468437, 35.229419], [2.911496, 5.468437, 43.144848], [5.671457, 2.57768, 27.31399], [5.671457, 2.57768, 35.229419], [5.671457, 2.57768, 43.144848], [2.828504, 0.271563, 23.356275], [2.828504, 0.271563, 31.271704], [2.828504, 0.271563, 39.187133], [2.828504, 0.271563, 47.102562], [0.068543, 3.16232, 31.271704], [0.068543, 3.16232, 39.187133], [0.068543, 3.16232, 47.102562]]}, "structure_after_relaxing_A": {"symbols": ["O", "O", "O", "O", "O", "O", "O", "O", "O", "O", "O", "O", "O", "O", "O", "O", "O", "O", "O", "O", "O", "O", "O", "O", "O", "O", "O", "O", "O", "O", "O", "O", "O", "Lu", "Lu", "Lu", "Lu", "Lu", "Lu", "Lu", "Lu", "Lu", "Lu", "Lu", "Bi", "Bi", "Bi", "Bi", "Bi", "Bi", "Bi", "Bi", "Bi", "Bi", "Bi", "O", "O", "O", "O", "O", "O", "O", "O", "O", "O", "O", "O", "O", "O", "O", "O", "O", "O", "O", "O", "O", "O", "O", "O", "O", "O", "O", "O", "O", "O", "O", "O", "O", "O", "O", "O", "O", "O", "O", "Sc", "Sc", "Sc", "Sc", "Sc", "Sc", "Sc", "Sc", "Sc", "Sc", "Sc", "Sc", "Sc", "La", "La", "La", "Y", "Y", "Y", "La", "La", "La", "La", "Y", "Y", "Y"], "cell": [[5.74, 0.0, 0.0], [0.0, 5.74, 0.0], [0.0, 0.0, 49.081419]], "positions": [[1.125075, 1.785657, 48.526371], [1.011364, 1.832591, 7.933159], [1.018808, 1.828706, 16.416194], [3.881364, 1.037409, 9.053223], [3.893674, 1.046778, 17.568775], [1.673848, 4.509967, 48.568956], [1.858636, 4.702591, 7.933159], [1.860491, 4.701368, 16.419279], [4.728636, 3.907409, 9.053223], [4.745897, 3.898017, 17.525571], [0.756176, 0.204646, 2.163559], [0.763428, 0.211799, 10.616489], [0.771926, 0.228511, 19.091297], [2.112911, 3.089525, 2.107365], [2.106572, 3.081799, 10.616489], [2.097438, 3.074614, 19.080053], [1.023544, 1.830987, 4.818051], [1.011364, 1.832591, 13.299819], [1.09979, 1.768803, 21.871844], [3.889638, 1.045607, 3.662727], [3.881364, 1.037409, 12.179755], [3.832658, 0.993837, 20.752459], [1.862119, 4.702403, 4.80621], [1.858636, 4.702591, 13.299819], [1.80632, 4.662389, 21.736985], [4.742796, 3.904597, 3.670253], [4.728636, 3.907409, 12.179755], [4.734036, 3.894219, 20.658074], [4.971629, 5.527281, 6.373259], [4.976572, 5.528201, 14.863085], [3.636703, 2.658145, 6.363755], [3.633428, 2.658201, 14.863085], [3.575001, 2.658929, 23.324926], [-0.002279, 0.040302, 0.071477], [0.0, 0.0, 8.493191], [0.003405, 0.002486, 16.98141], [2.87, 2.87, 8.493191], [2.873222, 2.870474, 16.97657], [-0.004387, 0.010178, 4.257237], [0.0, 0.0, 12.739787], [0.014739, -0.009477, 21.226855], [2.871774, 2.869944, 4.235046], [2.87, 2.87, 12.739787], [2.857301, 2.89992, 21.194196], [2.92206, 5.534397, 2.108951], [2.935895, 5.532784, 10.616489], [2.929747, 5.541299, 19.129529], [5.666851, 2.708433, 2.086431], [5.674105, 2.662784, 10.616489], [5.671105, 2.665136, 19.085208], [2.799003, 0.208604, 6.369946], [2.804105, 0.207216, 14.863085], [0.070039, 3.078218, 6.369903], [0.065895, 3.077216, 14.863085], [0.08159, 3.029966, 23.395636], [1.154191, 1.740608, 24.886638], [1.114639, 1.767494, 32.749142], [1.109695, 1.771903, 40.669873], [4.075433, 1.190823, 25.809416], [4.020816, 1.146298, 33.668682], [4.009311, 1.134706, 41.572324], [3.773907, 1.034104, 0.464099], [1.812326, 4.657221, 25.026229], [1.719184, 4.593702, 32.832441], [1.721835, 4.595983, 40.75217], [4.628989, 3.987506, 25.883236], [4.625361, 3.972506, 33.751981], [4.631316, 3.96617, 41.666094], [4.634292, 3.905099, 0.5373], [0.576041, 0.331643, 27.331316], [0.577406, 0.342706, 35.229419], [0.571329, 0.343113, 43.140158], [2.157545, 3.025158, 27.3291], [2.146302, 3.049149, 35.229419], [2.15926, 3.049342, 43.147561], [1.10987, 1.770132, 29.792354], [1.114639, 1.767494, 37.709696], [1.12522, 1.762551, 45.604314], [4.030894, 1.150557, 28.893949], [4.020816, 1.146298, 36.790156], [4.01962, 1.15037, 44.69794], [1.72529, 4.596278, 29.714504], [1.719184, 4.593702, 37.626397], [1.702186, 4.580634, 45.53534], [4.63092, 3.965354, 28.819914], [4.625361, 3.972506, 36.706857], [4.632356, 3.966791, 44.629376], [5.136913, 5.579106, 23.342962], [5.162274, 5.394689, 31.279901], [5.162594, 5.397294, 39.187133], [5.123533, 5.406809, 47.086036], [3.591654, 2.688835, 31.280235], [3.593698, 2.690851, 39.187133], [3.612665, 2.675321, 47.140508], [-0.006869, -0.037987, 25.347749], [0.0, 0.0, 33.250562], [-0.00417, -0.000264, 41.163438], [2.907821, 2.884065, 25.379724], [2.87, 2.87, 33.250562], [2.874095, 2.868903, 41.166112], [2.819035, 2.88844, 0.029062], [-0.000639, -0.010027, 29.304706], [0.0, 0.0, 37.208276], [-0.010891, 0.008378, 45.119605], [2.873949, 2.872838, 29.304518], [2.87, 2.87, 37.208276], [2.885593, 2.869695, 45.133102], [2.899921, 5.485986, 27.327261], [2.911496, 5.468437, 35.229419], [2.902048, 5.469501, 43.141414], [5.670154, 2.549486, 27.357548], [5.671457, 2.57768, 35.229419], [5.686167, 2.581383, 43.143429], [2.81526, 0.263531, 23.351574], [2.83047, 0.272178, 31.277845], [2.828504, 0.271563, 39.187133], [2.808393, 0.276928, 47.09973], [0.063891, 3.159754, 31.275173], [0.068543, 3.16232, 39.187133], [0.096449, 3.191502, 47.061107]]}}, "run_times": ["r²SCAN relaxation of a strained layer in the DFT code, 4 runs (20 atoms): 68 to 142 s each on 16 vCPUs (Intel Xeon).", "r²SCAN bands and permittivity of a strained layer in the DFT code, 2 runs (20 atoms): 95 to 200 s each on 16 vCPUs (Intel Xeon).", "r²SCAN, HSE06, dielectric-dependent hybrid and spin–orbit levels of a strained layer in the DFT code, 2 runs (20 atoms): 205 to 313 s each on 16 vCPUs (Intel Xeon).", "r²SCAN relaxation of the superlattice (120 atoms): 457 s on 16 vCPUs (Intel Xeon)."]}